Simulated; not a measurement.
{"formula": "Co2O3", "space_group": "Pbcn", "property": "effective masses", "method": {"name": "r²SCAN+U without spin–orbit coupling or phonons, as the bare bands' conductivity masses, averaged over each edge's carriers at 300 K", "program": "The DFT code and BoltzTraP2 26.3.1"}, "notes": ["A carrier's mass is the harmonic mean over directions.", "The distance to the next band is the least at one k-point, among the states within 0.1 eV of the edge.", "Coordinates of k are in the reciprocal axes of the conventional cell.", "The remaining notes are on the crystal's structure and ground state.", "In a compound of low-spin Fe, Co or Ni without moments, the gap in r²SCAN+U can be too wide as well as too narrow."], "caution": "Some of these results are doubtful; see the notes after them.", "values": {"electron_mass_mₑ": 3.6, "electron_masses_by_direction_mₑ": {"along c": 3.0, "along a": 3.4, "along b": 4.9}, "electron_density_of_states_mass_mₑ": 5.5, "effective_density_of_conduction_states_at_300_K_per_cm3": 3.2e+20, "conduction_bottom_at": "Γ", "distance_to_the_next_conduction_band_eV": 0.0, "hole_mass_mₑ": 4.3, "hole_masses_by_direction_mₑ": {"along c": 2.8, "along b": 4.8, "along a": 7.5}, "hole_density_of_states_mass_mₑ": 11, "effective_density_of_valence_states_at_300_K_per_cm3": 9.1e+20, "valence_top_at": "near k = (0, 0.17, 0)", "distance_to_the_next_valence_band_eV": 0.0}, "structure": {"cell": {"a": 6.856, "b": 4.806, "c": 4.99}, "sites": [["Co", "8d", 0.1032, 0.2493, 0.035], ["O", "4c", 0, 0.5536, 0.25], ["O", "8d", 0.1513, 0.1079, 0.3927]], "relaxed_in": "r²SCAN+U (U = 2.3 eV on Co)", "starting_structure": "a guess, made by putting other elements into another crystal's structure, and relaxing or resizing it with learned potentials"}, "ground_state": {"method": "r²SCAN+U", "program": "dft", "energy_above_hull_meV_per_atom": 93, "magnetic_order": "none"}, "notes_on_the_results": {"notes": ["The remaining notes are on the crystal's structure and ground state.", "Another structure of this formula, one built by analogy with a form of Fe₂O₃, in space group R-3c, lies 49 meV per atom below the crystal."], "on_the_method": {"known_error": "We have no test on bands as narrow as its electrons' and holes', whose masses depend strongly on the functional and the U, and whose real carriers often hop as small polarons."}}, "run_times": {"this_property": ["r²SCAN+U single point with band energies, 5 runs (20 atoms, 240 k-points): from 13 s (bands at 72 k-points) to 25 s (bands at 320 k-points) on 16 vCPUs (AMD EPYC), summing to 93 s.", "r²SCAN+U single point with band energies (20 atoms, 240 k-points, bands at 1 k-point): 28 s on 4 vCPUs (AMD EPYC).", "BoltzTraP2, band interpolation and Boltzmann transport (20 atoms, 14 bands, 569 irreducible k-points): 11 s on 4 vCPUs (AMD EPYC).", "Together these used 27 vCPU-minutes."]}}